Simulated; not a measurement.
{"formula": "ZnAt2O6", "space_group": "P2_1", "property": "orbital make-up of the electronic states", "method": {"name": "r²SCAN, with Löwdin's projections of the states", "program": "our DFT code", "known_error": "In our tests on 61 crystals, our DFT code and VASP agreed within 0.05 eV on a centre and 1 point on a share nine times in ten, but another choice of orbitals often changes a share by 10 to 60% of itself, and typically moves a centre by 0.1 eV, or by 0.3 for an early metal's d and 0.7 for a metal's p."}, "notes": ["Our DFT code projects the states on free atoms' orbitals, made orthogonal by Löwdin's method, and our own script averages over energy, so counts and shares are approximate.", "A shell's centre is the mean energy of the middle 80% of its filled states, over all its element's atoms, and its marks are the means around their 10% and 90% points. Its count includes its share of the bonds, so a formally empty shell has one too.", "What a shell has below the lowest energy that is counted, as in the 2s bands of N, O and F, is left out, so its count can be short.", "In our tests against measurement (in arXiv:1505.05245 and arXiv:2007.11150), r²SCAN put the d states of Zn and Cd 1.6 to 3.2 eV too high.", "Energies are from the valence-band top, and states are counted down to −12 eV, or −17 for Zn 3d. A shell may have gaps between its marks, so its centre is a mean and needn't be a level. Weight in a distant band can pull a mark far out, and the centre too.", "The shares of the highest filled and the lowest empty state are means over any states that are degenerate with them. Those within 0.3 eV can differ, since a flatter band nearby can outweigh that state.", "The rest of the states lies in shells that aren't named, such as most elements' outer s, or in no orbital, as between the atoms. Most metals' empty p shells aren't projected on, so their neighbours' counts and shares take in part of that weight.", "These states are calculated without spin–orbit coupling, which would split At 6p.", "The remaining notes are on the crystal's structure and ground state.", "Nearly all the compounds of At from which the hull is built are copies of like elements' compounds, so a missing competing phase is likelier than usual.", "Spin–orbit coupling, left out unless a result names it, is strong in At. In our r²SCAN tests it raised four astatides' formation energies by 0.2 eV per At atom, lowered KAtF₄'s by as much, and narrowed the astatides' gaps by up to 0.9 eV.", "The gap in r²SCAN is typically 20 to 30% too narrow, by our tests.", "With spin–orbit coupling a gap in r²SCAN is usually too narrow, so it needn't be nearer the real one than the gap without."], "values": {"filled_shells": {"Zn 3d": {"electrons_per_atom": 9.9, "centre_eV": -4.15, "lower_mark_eV": -5.3, "upper_mark_eV": -2.1}, "At 6p": {"electrons_per_atom": 2.0, "centre_eV": -5.13, "lower_mark_eV": -6.6, "upper_mark_eV": -2.4}, "O 2p": {"electrons_per_atom": 5.0, "centre_eV": -2.48, "lower_mark_eV": -5.7, "upper_mark_eV": -0.7}}, "shares_within_0.3_eV_of_the_valence_band_top_percent": {"O 2p": 80, "Zn 3d": 8, "At 6p": 3, "the rest": 9}, "shares_within_0.3_eV_of_the_conduction_band_bottom_percent": {"At 6p": 59, "O 2p": 25, "the rest": 15}, "shares_of_the_highest_filled_state_percent": {"O 2p": 79, "Zn 3d": 12, "At 6p": 2, "the rest": 7}, "shares_of_the_lowest_empty_state_percent": {"At 6p": 59, "O 2p": 25, "the rest": 16}}, "structure": {"cell": {"a": 5.508, "b": 4.948, "c": 9.347, "beta": 90.72}, "sites": [["Zn", "2a", 0.2319, 0, 0.2455], ["At", "2a", 0.2627, 0.4777, 0.5648], ["At", "2a", 0.266, 0.9675, 0.8987], ["O", "2a", 0.0292, 0.7648, 0.3875], ["O", "2a", 0.0985, 0.7262, 0.7595], ["O", "2a", 0.1245, 0.7976, 0.0678], ["O", "2a", 0.3671, 0.2237, 0.4122], ["O", "2a", 0.4376, 0.2448, 0.0924], ["O", "2a", 0.4586, 0.2743, 0.7076]], "relaxed_in": "r²SCAN", "starting_structure": "a guess, made by putting other elements into another crystal's structure, with its cell estimated from like compounds, by learned potentials and a fit to DFT's volumes"}, "ground_state": {"method": "r²SCAN", "program": "our DFT code", "energy_above_hull_meV_per_atom": 0, "magnetic_order": "none"}, "run_times": {"this_property": ["Our DFT code, r²SCAN single point with density of states (18 atoms, 75 k-points, 660-point k-mesh for the density of states): 37 s on 16 vCPUs (AMD EPYC)."]}}